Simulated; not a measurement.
{"formula": "C4H5CdClN2O3", "space_group": "P2_1/c", "property": "point defect", "of": {"defect": "H vacancy", "site_is_one_of": [["H", "4e", 0.2107, 0.0869, 0.8066], ["H", "4e", 0.2784, 0.6489, 0.3903], ["H", "4e", 0.3006, 0.6384, 0.6492], ["H", "4e", 0.3726, 0.5651, 0.8606], ["H", "4e", 0.3931, 0.6467, 0.9827]]}, "method": {"name": "r²SCAN+rVV10 supercell at one k-point, searched from several starting structures in PBEsol, corrected for its size, and set against HSE06's band edges", "program": "VASP 6.6.1, with our DFT code for the band edges and the permittivity, and pydefect 0.10.1 for the correction", "known_error": "This sort of defect wasn't checked systematically, but donors' levels deeper than 0.1 eV were 0.4 eV from measured ones on average, and anion vacancies' 0.6 eV; formation energies were 0.5 eV off for Schottky and Frenkel pairs, nearly all in halides, and a like calculation of neutral oxygen vacancies was 0.8 eV off."}, "notes": ["The remaining notes are on the crystal's structure and ground state.", "The gap in r²SCAN+rVV10 is typically 20 to 30% too narrow, by our tests."], "caution": "Some of these results are doubtful; see the notes after them.", "values": {"stable_charges": null, "transition_levels": null, "formation_energy_with_fermi_level_at_valence_band_top_eV": null, "formation_energy_with_fermi_level_in_mid_gap_eV": null}, "structure": {"cell": {"a": 6.837, "b": 10.279, "c": 10.858, "beta": 112.74}, "sites": [["Cd", "4e", 0.186, 0.141, 0.4989], ["C", "4e", 0.2248, 0.1442, 0.2106], ["C", "4e", 0.2422, 0.0725, 0.0972], ["C", "4e", 0.2621, 0.5681, 0.4491], ["C", "4e", 0.2745, 0.5597, 0.5791], ["O", "4e", 0.192, 0.235, 0.6984], ["O", "4e", 0.2396, 0.0781, 0.3123], ["O", "4e", 0.4421, 0.6442, 0.9096], ["N", "4e", 0.2129, 0.1391, 0.9856], ["N", "4e", 0.2247, 0.0529, 0.8979], ["H", "4e", 0.2107, 0.0869, 0.8066], ["H", "4e", 0.2784, 0.6489, 0.3903], ["H", "4e", 0.3006, 0.6384, 0.6492], ["H", "4e", 0.3726, 0.5651, 0.8606], ["H", "4e", 0.3931, 0.6467, 0.9827], ["Cl", "4e", 0.2178, 0.589, 0.1139]], "relaxed_in": "r²SCAN+rVV10", "starting_structure": "a measured one from the Crystallography Open Database"}, "ground_state": {"method": "r²SCAN+rVV10", "program": "our DFT code", "energy_above_hull_meV_per_atom": 164, "magnetic_order": "none"}, "notes_on_the_results": {"notes": ["Charges from +3 to −1 were calculated, in a supercell of 128 atoms whose images lie 10.9 Å apart. There, at one k-point, VASP relaxed ten defect structures with PBEsol, and then, with r²SCAN+rVV10, the best at each charge that the defect held. A relaxation stops, often at its first step in the second functional, once it is predicted to gain under 4 meV more in the first or 8 meV in the second, and that gain is counted. One that runs out of steps may have up to 50 meV left. The size correction (after Kumagai and Oba) uses a static permittivity of 4.3 to 6.3 by axis. Of the five sites that H has, only three were calculated.", "The band edges are HSE06's, by our DFT code, 5.3 eV apart. Aligned by the mean electrostatic potential, HSE06's valence-band top lies 0.44 eV below r²SCAN+rVV10's, and its conduction-band bottom 0.47 eV above r²SCAN+rVV10's, whose gap is 4.44 eV with the supercell's settings. Unless it is said below, a deep level stays put while those edges move, so its depth changes by that edge's shift.", "The defect's levels aren't settled, since at a charge of +2 and 0 a run didn't finish or didn't settle.", "The study goes on without counting those runs of the defect, so none of the numbers below is settled. That leaves no calculated state at a charge of +2, though one there may be stable. It may lie far lower, so any formation energy below may be far too high, and any charge beyond those that were calculated is a guess. As the Fermi level rises through the gap, the defect's charge goes from +1 to 0, then −1. (+1/0) lies 0.76 eV above the valence-band top and 4.59 eV below the conduction-band bottom. (0/−1) lies 1.89 eV above the valence-band top and 3.46 eV below the conduction-band bottom.", "At a charge of +1, one O atom nearby moves 1.2 Å, into the empty site, and then has 1 H at 1.00 Å. At a charge of 0, with one unpaired electron and 81% of the atoms' spin on one O, one H atom nearby moves 1.4 Å, into the empty site (so that the vacancy is then on that atom's site), and then has 1 O at 1.00 Å. At a charge of −1, one H atom nearby moves 1.3 Å, into the empty site (so that the vacancy is then on that atom's site), and then has 1 O at 0.97 Å.", "Formation energy, not settled: 1.60 eV with the Fermi level in mid-gap (1.62 eV at the valence-band top and −1.08 eV at the conduction-band bottom), under the conditions of growth that favour the defect most, with a chemical potential, counted from the element at 0 K, of −0.58 eV for H, in equilibrium with elemental C, solid CdCO₃ from the Materials Project and solid NH₄Cl from the Materials Project. By these energies the crystal can't form from Cl₂, H₂, N₂ and O₂ at 1000 K and 1 bar (−1.20 eV for Cl, −0.71 eV for H, −1.03 eV for N and −1.10 eV for O), so, of the growths that its competing phases allow, the one that needs the least of those gases is taken, whether or not it is the best. Under the conditions that favour it least, it costs 0.02 eV more. Where the energy is below zero, the defect would form until it had moved the Fermi level. These energies put the crystal 163 meV per atom above its competing phases, so the chemical potentials are those at which those phases coexist.", "At a charge of 0 the defect can capture an electron from the conduction-band bottom, which frees 3.46 eV. Its luminescence isn't settled, since its levels aren't, so these numbers are only for information. The atoms then move, by 7.1 amu^½ Å in mass-weighted distance, and give 1.41 eV to phonons, so the emission peaks at 2.05 eV. Of that relaxation, 0.28 eV is the correction for the cell's size, mostly for the ions' polarisation beyond it. The motion and its forces are only those within the cell. By the forces that set off that motion, the phonons' mean energy is 91 meV, and so the Huang–Rhys factor is 15. That makes the band 0.84 eV wide at half its height in the cold, and 0.87 eV at 300 K. The two states' parabolas cross 0.75 eV up, which is the classical barrier to capture without light. Any error in HSE06's gap passes into these energies.", "At a charge of +2 and 0 at least one starting structure didn't settle, or rearranged the whole cell, and is left out. It didn't settle on every site, so a lower one may have been missed.", "At a charge of 0 and −1 the vacancy has moved from the site that is named to a neighbouring one, which may be of another kind. Only the nearest neighbours are listed, so longer bonds may be left out."]}, "run_times": {"this_property": ["Our DFT code, r²SCAN single point, 2 runs (64 atoms): 12 s (20 k-points) and 26 s (60 k-points) on 16 vCPUs (Intel Xeon).", "Our DFT code, r²SCAN single point with band energies, 4 runs (64 atoms): from 22 s (20 k-points, bands at 20 k-points) to 1.9 min (20 k-points, bands at 47 k-points) on 16 vCPUs (Intel Xeon), summing to 3.4 min.", "Our DFT code, HSE06 single point with band energies (64 atoms, 12 k-points, bands at 6 k-points): 8.3 min on 32 vCPUs (Intel Xeon).", "Our DFT code, r²SCAN DFPT Γ-point phonons, permittivity and Born charges with their ground state (64 atoms, 20 k-points): 1.9 h on 16 vCPUs (AMD EPYC).", "pydefect, finite-size charge corrections, 9 runs: 2 to 5 s each on 4 vCPUs, summing to 24 s.", "Its runs, timed or not, include those on the perfect crystal, and any on an element, but not those behind its hull of competing phases."]}}